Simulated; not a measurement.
{"formula": "MgHg3Te4", "space_group": "I-42m", "property": "band gap", "method": {"name": "HSE06, without phonons or spin–orbit coupling, but for the values that name the coupling", "program": "dft"}, "notes": ["The change that spin–orbit coupling makes to the gap is from HSE06 made self-consistent with it.", "In our tests on 16 gaps under 4 eV, HSE06 with the coupling was 0.2 eV narrower than measured on average, and it can be 1 eV narrower in an ionic crystal.", "The remaining notes are on the crystal's structure and ground state.", "The ground state's two gaps alone don't show whether spin–orbit coupling has inverted the bands."], "structure": {"cell": {"a": 6.502, "c": 13.008}, "sites": [["Mg", "2a", 0, 0, 0], ["Hg", "2b", 0, 0, 0.5], ["Hg", "4d", 0, 0.5, 0.25], ["Te", "8i", 0.2471, 0.2471, 0.1236]], "relaxed_in": "r²SCAN+rVV10", "starting_structure": "a calculated one from the Alexandria database"}, "values": {"band_gap_eV": 0.8, "gap_type": "direct", "valence_top_at": "Γ", "conduction_bottom_at": "Γ", "least_direct_gap_eV": 0.8, "band_gap_with_spin_orbit_eV": 0.5, "least_direct_gap_with_spin_orbit_eV": 0.5}, "ground_state": {"method": "r²SCAN+rVV10", "program": "dft", "energy_above_hull_meV_per_atom": 13, "band_gap_eV": 0.41, "band_gap_with_spin_orbit_eV": 0.17, "magnetic_order": "none"}, "notes_on_the_results": {"on_the_method": {"known_error": "In our tests on 27 semiconductors to which it gave under 1 eV, HSE06 missed the measured gap by 0.2 eV on average."}}, "run_times": {"this_property": ["HSE06 single point, 2 runs (8 atoms): 16 s (75 k-points) and 16 s (32 k-points) on 16 vCPUs (AMD EPYC).", "HSE06+SOC single point (8 atoms, 75 k-points): 2.9 min on 16 vCPUs (AMD EPYC).", "HSE06+SOC single point with band energies (8 atoms, 75 k-points, bands at 3 k-points): 4.7 min on 32 vCPUs (AMD EPYC).", "Together these used 3.4 vCPU-hours."]}}